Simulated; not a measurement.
{"formula": "CaAgF4", "space_group": "I4_1/a", "property": "band gap", "method": {"name": "HSE06, without phonons or spin–orbit coupling", "program": "dft", "known_error": "We have no test on such magnets, and in our tests on 44 magnetic insulators of 3d metals HSE06 missed the measured gap by 0.7 eV on average."}, "notes": ["Coordinates of k are in the reciprocal axes of the conventional cell.", "The remaining notes are on the crystal's structure and ground state.", "r²SCAN can choose the wrong magnetic order, or give one to a crystal that really has none."], "caution": "The crystal's structure or ground state is in some doubt; see the notes after the results.", "structure": {"origin_choice": 2, "cell": {"a": 5.746, "c": 9.853}, "sites": [["Ag", "4a", 0, 0.25, 0.125], ["Ca", "4b", 0, 0.25, 0.625], ["F", "16f", 0.1497, 0.073, 0.8292]], "relaxed_in": "r²SCAN", "starting_structure": "a calculated one from the Alexandria database"}, "values": {"band_gap_eV": 3.03, "gap_type": "indirect", "valence_top_at": "zone-boundary point k = (0.5, 0.5, 0.5)", "conduction_bottom_at": "zone-boundary point k = (0, 0, 1)", "least_direct_gap_eV": 3.1, "least_direct_gap_at": "zone-boundary point k = (0.5, 0.5, 0.5)", "sizes_of_the_largest_moments_within_atomic_spheres_μB": {"Ag": 0.61}}, "ground_state": {"method": "r²SCAN", "program": "dft", "energy_above_hull_meV_per_atom": 86, "band_gap_eV": 1.29, "magnetic_order": "antiferromagnetic"}, "notes_on_the_results": {"notes": ["The remaining notes are on the crystal's structure and ground state.", "The crystal lies 86 meV per atom above another structure of this formula, one built by analogy with a form of CaCuF₄, in space group I4/mcm."]}, "run_times": {"this_property": ["HSE06 single point with band energies (12 atoms, 4×4×4 k-mesh, bands at 1 k-point, spin-polarised): 45 s on 16 vCPUs (AMD EPYC)."]}}